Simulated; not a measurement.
{"formula": "Cs2Y2PuS6", "space_group": "C2/m", "property": "effective masses", "method": {"name": "r²SCAN+rVV10 without spin–orbit coupling or phonons, as the bare bands' conductivity masses, averaged over each edge's carriers at 300 K", "program": "The DFT code and BoltzTraP2 26.3.1", "known_error": "We have no test on magnets or on bands as narrow as its electrons', whose masses depend strongly on the functional, and whose real carriers often hop as small polarons."}, "notes": ["A carrier's mass is the harmonic mean over directions.", "The distance to the next band is the least at one k-point, among the states within 0.1 eV of the edge.", "The masses are averaged over magnetic domains.", "The moments are held in their order, which a real crystal may have lost at 300 K. Another order, even of nearly the same energy, can halve or double a heavy mass.", "Values are capped at 50 mₑ. A heavier mass is only rough, and the interpolation's noise can make it far too light.", "In reality an actinide's 5f bands are much changed by spin–orbit coupling and by correlation, which are left out, so the figures for any edge that is made of them are only a rough guide.", "The remaining notes are on the crystal's structure and ground state.", "A partly filled 5f shell has several states in r²SCAN, and a calculation can end in one that is up to 0.1 eV per atom above the lowest, with another gap and another ranking of the magnetic orders.", "r²SCAN puts the filled 5f levels of plutonium too high and the empty ones too low, so the real gap may be much wider than r²SCAN's.", "r²SCAN+rVV10 can choose the wrong magnetic order, or give one to a crystal that really has none."], "caution": "Some of these results are doubtful; see the notes after them.", "values": {"electron_mass_mₑ": 48, "electron_masses_by_direction_mₑ": {"along a": 24, "along b": "over 50", "normal to the ab plane": "over 50"}, "electron_density_of_states_mass_mₑ": 16, "effective_density_of_conduction_states_at_300_K_per_cm3": 1.6e+21, "distance_to_the_next_conduction_band_of_its_spin_eV": 0.19, "hole_mass_mₑ": 2.4, "hole_masses_by_direction_mₑ": {"along b": 1.5, "along a": 1.9, "normal to the ab plane": 16}, "hole_density_of_states_mass_mₑ": 2.5, "effective_density_of_valence_states_at_300_K_per_cm3": 1e+20, "distance_to_the_next_valence_band_of_its_spin_eV": 0.25}, "structure": {"cell": {"a": 6.93, "b": 12.049, "c": 8.497, "beta": 106.26}, "sites": [["Cs", "4g", 0, 0.1685, 0], ["Y", "4h", 0, 0.3335, 0.5], ["Pu", "2c", 0, 0, 0.5], ["S", "4i", 0.2663, 0, 0.3216], ["S", "8j", 0.2238, 0.1647, 0.6783]], "relaxed_in": "r²SCAN+rVV10", "starting_structure": "a calculated one from the Alexandria database"}, "ground_state": {"method": "r²SCAN+rVV10", "program": "dft", "energy_above_hull_meV_per_atom": 8, "magnetic_order": "antiferromagnetic"}, "notes_on_the_results": {"notes": ["Electrons: 23.7 mₑ along a, 54 along b and 400 normal to the ab plane, with a harmonic mean of 47.5. Their density-of-states mass, with all bands and valleys, is 15.7 mₑ. At the edge's own wavevector, the next band of its spin lies 0.27 eV higher. Among the states within 0.1 eV of the edge, that vertical distance falls to about 0.19 eV.", "The gap of these bands, 0.90 eV, is well under HSE06's, 2.18, so their edges may be other states than the real ones, or have other shapes.", "The magnetic cell is twice as large as the crystal's primitive cell. That folds the bands, so the next band can be the same one, brought from another wavevector.", "The remaining notes are on the crystal's structure and ground state.", "The ground state's moments on plutonium are the spins alone, without the orbital moments that spin–orbit coupling brings. The real moments on plutonium, and their order, may be quite different, or they may vanish.", "In its magnetic order, a distortion strains the crystal by up to 0.4% and shifts atoms by up to 0.01 Å, which is averaged out in the structure that is given."]}, "run_times": {"this_property": ["r²SCAN+rVV10 single point with band energies, 6 runs (22 atoms, 72 k-points, spin-polarised): from 2.2 min (bands at 1 k-point) to 7.6 min (bands at 320 k-points) on 16 vCPUs, summing to 28 min.", "BoltzTraP2, band interpolation and Boltzmann transport (22 atoms, 12 bands, 379 irreducible k-points): 5 s on 4 vCPUs (Intel Xeon).", "Together these used 7.5 vCPU-hours."]}}